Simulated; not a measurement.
{"material": "amorphous SiO₂/largely crystalline HfO₂ with an oxide layer of 50% Al and 50% Be, at 3.6×10¹⁴ cations/cm²", "family": "thinner and thicker dipole layers between amorphous silica and largely crystalline hafnia", "design": {"dopant": "Be", "codopant": "Al", "share": 50, "cations": 4}, "added_cations_1e14_per_cm2": {"Al": 1.81, "Be": 1.81}, "method": "Learned potentials made this structure. NEP89 quenched the two films, and PET-MAD relaxed them, and then, with every mass set to 25 u, melted the middle of the stack at 5000 K, held it at 3200 K for 4.5 ps, cooled it to 1400 K in 9 ps and then to 100 K, and relaxed it. r²SCAN at 500 eV (PAW, Γ point, dipole correction) then relaxed it for up to 12 steps, towards 0.12 eV/Å. Atoms tagged 0 stayed where the potentials put them, and those tagged 2 moved as one body. The undoped stacks' and crystalline oxides' values were calculated beforehand in the DFT code, with the same PAW files. A threshold shift is the vacuum step of a blank, which is the same stack with a layer of HfO₂, less this stack's. The blank's layer has as many cations as this one. What HSE06 adds to the blank is taken from a blank with eight. No cell was tested for whether bonds still join the silica to the hafnia.", "check_against_measurements": "At this dose the method failed its check. With La, Al and Y, mean shifts from the blank were 0.165 V off, where predicting no shift gives 0.166, though the three came out in the measured order. From the stack with no layer, which wasn't the check's zero, they were 0.05 V off. The measured values were interpolated or scaled from other doses, and the other elements and quantities are unchecked at this one. Measured with Al alone, in other stacks: +40 mV for each 10¹⁴/cm² (Suarez-Segovia et al., IEEE Electron Device Letters), and +0.12 V for 0.56 nm of its oxide (Zheng et al., IEEE Transactions on Electron Devices, 2022). No measured shift was compared for Be.", "limits": "There is no silicon channel, gate metal or fixed charge, and the layer was put at the interface by hand. The potentials have no explicit long-range electrostatics. PET-MAD's energies favour large dipoles more than r²SCAN's do, so it probably exaggerates differences between layers. The slab's free faces can set its gap. The melt's height is fixed by an assumed volume for each oxide, which the added thickness mostly repeats.", "note": "This is one small glass. Its step scatters from glass to glass by 0.6 to 1.2 V, depending on the layer, so only the mean of many is a prediction. A state's shares are as the DFT code divides it among the atoms, and another division would give other shares.", "zero_of_the_shifts": "The blank only adds HfO₂ to HfO₂, which should shift nothing, yet its vacuum step lies 0.21 ± 0.05 V from that of the stack with no layer, for an unknown cause. So the zero of these shifts is unsure by about that much, and those from the blank were mostly more negative than the measured ones.", "threshold_shift_of_all_cells_V": {"mean": 0.135, "standard_error": 0.071, "cells": 126, "mean_from_the_stack_with_no_layer": 0.341}, "r2SCAN": {"vacuum_step_hafnia_less_silica_eV": -1.342, "slab_gap_eV": 4.139, "highest_filled_state_shares": {"O": 0.94, "Si": 0.0, "Hf": 0.06, "Al": 0.0, "Be": 0.0}, "lowest_empty_state_shares": {"O": 0.4, "Si": 0.0, "Hf": 0.6, "Al": 0.0, "Be": 0.0}, "threshold_shift_V": -0.613, "largest_force_left_eV_per_angstrom": 0.068, "dopants": {"Al": {"effective_coordination_number": 4.44, "oxygen_bond_angstrom": 1.831, "share_of_its_oxygens_on_Si": 0.38, "share_of_its_oxygens_on_Hf": 0.75}, "Be": {"effective_coordination_number": 2.89, "oxygen_bond_angstrom": 1.531, "share_of_its_oxygens_on_Si": 0.67, "share_of_its_oxygens_on_Hf": 0.67}}, "Si_O_Si_bridges": 43, "oxygens_on_one_Si": 10, "O_O_bonds": 0}, "structure_from_the_learned_potentials": {"cell_angstrom": [10.5, 10.5, 27.0], "elements": "O O O O O Si O Si O O O O Si O Si O Si O Si O O O O Si O Si Si Si O Si O O O Si O Si Si O Si Si O O Si O O Si O Si O O O O O O O Si Si O O O O Si O O O O O O Si O O Si O O O O Hf O Hf Hf Hf Hf O O O O O O O Hf O O O O O O Hf O Hf Hf O O O O O O Hf O O O O Hf O Hf O O O Hf O Hf O O O O Hf O O O O O Hf Hf Hf O O Hf Hf O O Hf O Hf Hf Hf Al Al Be O O O O Be O", "tags": "111010001010100110011111111010010001111111010010001100111010000001000010112111222221212221211121221211112122112121212222221122122212111112112112111111111", "positions_angstrom": [[4.049, 1.723, 10.308], [2.694, 7.523, 9.65], [7.365, 6.139, 11.838], [7.817, 4.798, 7.889], [0.75, 4.404, 11.975], [1.522, 1.25, 6.138], [5.402, 3.393, 7.632], [4.64, 0.647, 6.269], [2.913, 4.321, 13.732], [2.52, 8.545, 5.318], [3.903, 4.916, 9.609], [1.077, 5.396, 6.619], [4.428, 0.458, 9.353], [9.558, 6.74, 7.85], [8.636, 4.002, 6.732], [9.433, 1.077, 9.253], [1.928, 5.217, 12.81], [3.071, 0.876, 6.024], [10.462, 2.067, 8.491], [5.074, 6.985, 10.695], [0.999, 8.907, 13.13], [7.414, 6.827, 9.342], [3.058, 10.336, 11.983], [9.025, 5.973, 11.759], [9.85, 2.101, 11.663], [10.026, 8.856, 12.425], [6.51, 10.063, 11.472], [1.106, 8.886, 6.035], [1.06, 6.119, 13.859], [4.436, 5.568, 5.637], [0.708, 10.421, 5.575], [0.691, 2.974, 9.647], [4.964, 9.688, 5.635], [10.241, 6.297, 6.43], [1.336, 2.779, 5.532], [8.802, 9.563, 15.115], [3.612, 6.362, 10.361], [7.652, 0.697, 11.204], [3.346, 1.372, 11.765], [9.21, 0.831, 10.858], [2.8, 6.002, 11.702], [9.279, 5.308, 10.254], [2.011, 4.146, 6.165], [9.986, 9.967, 11.259], [1.316, 8.785, 7.662], [4.153, 4.334, 8.116], [1.997, 2.23, 11.862], [5.995, 3.208, 6.108], [0.04, 7.7, 5.652], [4.352, 5.691, 7.258], [9.815, 7.379, 11.767], [7.136, 8.59, 11.287], [7.597, 3.036, 6.002], [9.241, 5.176, 5.763], [3.0, 10.185, 9.214], [0.692, 2.94, 11.266], [6.668, 7.157, 10.734], [9.753, 3.099, 7.474], [9.035, 5.363, 13.305], [5.626, 4.54, 5.243], [3.855, 8.33, 7.557], [4.02, 8.399, 5.927], [4.667, 7.1, 5.191], [5.421, 1.825, 5.503], [1.115, 1.322, 7.683], [5.492, 10.114, 10.203], [2.792, 3.655, 7.518], [5.012, 0.698, 7.853], [2.661, 8.774, 8.579], [3.067, 4.83, 5.123], [4.358, 1.898, 12.97], [8.626, 5.834, 8.818], [5.136, 8.574, 16.986], [9.474, 0.965, 18.299], [2.26, 2.046, 21.876], [0.352, 6.647, 16.005], [3.575, 9.846, 17.44], [1.963, 5.944, 18.174], [7.509, 8.443, 21.449], [2.258, 5.857, 20.354], [0.509, 8.444, 21.452], [0.509, 3.193, 21.451], [7.51, 6.97, 20.061], [8.546, 3.032, 17.032], [0.508, 9.695, 19.867], [10.366, 9.312, 15.616], [0.51, 1.722, 20.061], [5.76, 7.298, 21.875], [0.51, 4.445, 19.868], [4.633, 7.893, 15.065], [9.257, 9.737, 21.822], [3.264, 8.117, 13.573], [2.072, 3.356, 17.736], [3.105, 9.539, 15.556], [9.258, 2.046, 21.875], [0.371, 4.134, 15.846], [4.01, 8.443, 21.452], [7.508, 1.721, 20.061], [4.64, 3.434, 14.35], [5.758, 5.857, 20.353], [8.882, 9.133, 13.541], [2.082, 0.435, 18.32], [3.141, 6.721, 15.717], [3.958, 4.022, 16.199], [2.259, 7.297, 21.877], [9.329, 8.575, 18.058], [5.758, 0.608, 20.351], [9.259, 7.296, 21.876], [5.77, 1.75, 15.009], [6.446, 6.436, 17.961], [4.007, 4.443, 19.87], [0.252, 7.162, 17.92], [7.508, 9.694, 19.865], [2.153, 5.018, 16.409], [4.007, 9.693, 19.868], [6.111, 6.939, 14.34], [2.256, 9.738, 21.825], [2.258, 0.608, 20.352], [0.509, 6.971, 20.062], [9.259, 0.608, 20.35], [5.759, 2.047, 21.876], [5.758, 4.489, 21.827], [6.209, 4.308, 13.825], [9.286, 5.729, 18.248], [7.509, 3.193, 21.452], [4.009, 1.721, 20.062], [6.074, 3.34, 17.618], [4.009, 6.97, 20.065], [7.507, 4.444, 19.868], [2.256, 4.488, 21.828], [7.064, 1.58, 16.635], [9.259, 5.858, 20.352], [7.162, 8.554, 17.792], [8.243, 5.441, 15.601], [6.649, 0.062, 17.799], [1.625, 8.093, 15.018], [4.074, 2.98, 17.964], [9.258, 4.486, 21.825], [1.663, 8.56, 17.369], [0.296, 10.195, 17.512], [5.759, 9.739, 21.824], [0.046, 2.704, 17.416], [7.58, 4.867, 17.49], [4.009, 3.193, 21.452], [10.0, 5.423, 14.916], [7.264, 5.664, 14.043], [2.548, 9.151, 12.697], [8.311, 0.566, 15.424], [5.927, 10.255, 12.951], [7.771, 8.603, 15.93], [0.604, 1.293, 16.328], [5.462, 0.966, 13.69], [4.357, 1.188, 17.317]]}, "structure_after_r2SCAN": {"cell_angstrom": [10.5, 10.5, 27.0], "elements": "O O O O O Si O Si O O O O Si O Si O Si O Si O O O O Si O Si Si Si O Si O O O Si O Si Si O Si Si O O Si O O Si O Si O O O O O O O Si Si O O O O Si O O O O O O Si O O Si O O O O Hf O Hf Hf Hf Hf O O O O O O O Hf O O O O O O Hf O Hf Hf O O O O O O Hf O O O O Hf O Hf O O O Hf O Hf O O O O Hf O O O O O Hf Hf Hf O O Hf Hf O O Hf O Hf Hf Hf Al Al Be O O O O Be O", "tags": "111010001010100110011111111010010001111111010010001100111010000001000010112111222221212221211121221211112122112121212222221122122212111112112112111111111", "positions_angstrom": [[4.018, 1.79, 10.22], [2.71, 7.531, 9.661], [7.432, 6.167, 11.794], [7.817, 4.798, 7.889], [0.79, 4.39, 11.92], [1.522, 1.25, 6.138], [5.402, 3.393, 7.632], [4.64, 0.647, 6.269], [2.904, 4.33, 13.757], [2.52, 8.545, 5.318], [3.936, 4.917, 9.601], [1.077, 5.396, 6.619], [4.413, 0.48, 9.34], [9.558, 6.74, 7.85], [8.636, 4.002, 6.732], [9.359, 1.14, 9.218], [1.966, 5.197, 12.752], [3.071, 0.876, 6.024], [10.462, 2.067, 8.491], [5.103, 6.995, 10.666], [1.065, 8.924, 12.901], [7.438, 6.84, 9.329], [3.134, 10.364, 11.845], [9.095, 5.979, 11.658], [9.851, 2.09, 11.648], [10.09, 8.857, 12.227], [6.505, 10.07, 11.472], [1.106, 8.886, 6.035], [1.112, 6.182, 13.707], [4.436, 5.568, 5.637], [0.708, 10.421, 5.575], [0.718, 2.945, 9.641], [4.964, 9.688, 5.635], [10.241, 6.297, 6.43], [1.336, 2.779, 5.532], [8.894, 9.604, 14.894], [3.647, 6.364, 10.336], [7.65, 0.705, 11.235], [3.365, 1.408, 11.692], [9.189, 0.851, 10.816], [2.886, 5.937, 11.672], [9.296, 5.245, 10.2], [2.011, 4.146, 6.165], [10.0, 9.975, 11.075], [1.316, 8.785, 7.662], [4.153, 4.334, 8.116], [1.997, 2.208, 11.869], [5.995, 3.208, 6.108], [0.04, 7.7, 5.652], [4.352, 5.691, 7.258], [9.875, 7.383, 11.566], [7.142, 8.612, 11.24], [7.597, 3.036, 6.002], [9.241, 5.176, 5.763], [2.992, 10.198, 9.18], [0.701, 2.912, 11.256], [6.689, 7.175, 10.713], [9.753, 3.099, 7.474], [9.129, 5.37, 13.175], [5.626, 4.54, 5.243], [3.855, 8.33, 7.557], [4.02, 8.399, 5.927], [4.667, 7.1, 5.191], [5.421, 1.825, 5.503], [1.115, 1.322, 7.683], [5.484, 10.171, 10.215], [2.792, 3.655, 7.518], [5.012, 0.698, 7.853], [2.661, 8.774, 8.579], [3.067, 4.83, 5.123], [4.413, 1.924, 12.856], [8.626, 5.834, 8.818], [5.251, 8.642, 16.737], [9.577, 1.032, 18.047], [2.378, 2.09, 21.623], [0.36, 6.775, 15.785], [3.682, 9.893, 17.188], [2.079, 6.007, 17.914], [7.628, 8.487, 21.196], [2.376, 5.901, 20.1], [0.628, 8.488, 21.198], [0.628, 3.237, 21.198], [7.628, 7.014, 19.808], [8.682, 3.111, 16.806], [0.627, 9.739, 19.613], [10.467, 9.41, 15.364], [0.628, 1.766, 19.808], [5.879, 7.342, 21.622], [0.628, 4.489, 19.615], [4.734, 8.006, 14.805], [9.376, 9.781, 21.569], [3.329, 8.138, 13.343], [2.223, 3.411, 17.471], [3.208, 9.625, 15.303], [9.377, 2.09, 21.622], [0.471, 4.235, 15.667], [4.128, 8.487, 21.199], [7.627, 1.764, 19.808], [4.744, 3.475, 14.21], [5.877, 5.901, 20.1], [8.945, 9.117, 13.338], [2.19, 0.497, 18.07], [3.242, 6.814, 15.5], [4.163, 4.136, 16.042], [2.377, 7.34, 21.624], [9.44, 8.652, 17.825], [5.877, 0.652, 20.097], [9.378, 7.34, 21.623], [5.877, 1.832, 14.856], [6.494, 6.442, 17.785], [4.126, 4.487, 19.617], [0.37, 7.224, 17.696], [7.627, 9.738, 19.612], [2.319, 5.07, 16.141], [4.126, 9.737, 19.614], [6.189, 6.999, 14.125], [2.375, 9.782, 21.572], [2.377, 0.652, 20.098], [0.628, 7.015, 19.809], [9.378, 0.652, 20.097], [5.877, 2.091, 21.622], [5.877, 4.533, 21.574], [6.265, 4.362, 13.608], [9.39, 5.795, 18.012], [7.627, 3.236, 21.198], [4.128, 1.765, 19.809], [6.208, 3.351, 17.434], [4.127, 7.014, 19.812], [7.625, 4.488, 19.615], [2.374, 4.532, 21.575], [7.222, 1.636, 16.44], [9.378, 5.901, 20.099], [7.279, 8.598, 17.57], [8.283, 5.509, 15.414], [6.788, 0.095, 17.551], [1.712, 8.15, 14.811], [4.199, 3.015, 17.767], [9.377, 4.53, 21.571], [1.758, 8.634, 17.107], [0.401, 10.277, 17.248], [5.878, 9.782, 21.571], [0.19, 2.79, 17.192], [7.669, 4.903, 17.298], [4.128, 3.236, 21.199], [10.051, 5.496, 14.776], [7.322, 5.716, 13.843], [2.601, 9.161, 12.495], [8.399, 0.608, 15.177], [5.918, 10.212, 12.964], [7.887, 8.628, 15.713], [0.711, 1.386, 16.084], [5.488, 0.998, 13.609], [4.477, 1.226, 17.104]]}, "run_times": ["melt and quench of 2 cells with the learned potential PET-MAD, 64 runs (153 atoms): 2,022 to 5,559 s each on 4 vCPUs (AMD EPYC, Intel Xeon).", "r²SCAN relaxation, 128 runs (153 atoms): 87 to 717 s each on 16 vCPUs (AMD EPYC, Intel Xeon).", "HSE06 single point, 4 runs (153 atoms): 352 to 826 s each on 16 vCPUs (AMD EPYC, Intel Xeon)."]}